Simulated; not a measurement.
{"material": "P4/mmm CoPt(001) on P6₃/mmc CrSb(10-10)", "family": "joints between two conductors", "design": {"substrate": "CrSb", "film": "CoPt", "fit": 1}, "method": "One abrupt interface between two stoichiometric slabs in vacuum, at 0 K, with the film strained to the substrate. Indices are on the axes of each space group's standard setting. Each crystal was relaxed beforehand in r²SCAN+rVV10 in VASP. The learned potential PET-MAD ranked its faces and endings, and with D3 chose the arrangement, and but for magnetic metals and some other magnets set the film's thinning and inner displacements and each slab's far face, which DFT holds as they are. r²SCAN+rVV10 in our DFT code (PAW, 480 eV, dipole correction) relaxed up to 6 Å on each side of the interface, and the same atoms of each slab alone, for up to three pairs of endings. The values are those of the pair with the highest work of separation less the cost of its two cuts, which is the potential's less what the bare slabs gain in DFT.", "check_against_measurements": {"summary": "The works were compared with published values for 30 pairs. The 6 pairs of solid elements, whose values rest on estimated surface energies, were 0.27 J/m² off (root mean square), but the 24 of a metal on a carbide, nitride or boride, mostly measured as liquid drops and then raised by 28% (the median by which the solid metals' calculated surface energies exceed their liquids' measured surface tensions), were 1.3 J/m² too high on average, and their differences hardly beat predicting none (1.15 against 1.26 J/m²). The work functions of 41 faces, nearly all of elements, were 0.31 eV off, and 0.11 eV too low on average. Works between other compounds, and the distance, are unchecked. About a fifth of the library was added after this comparison: most of its magnets, ordered alloys and semimetals, every crystal of over 24 atoms, and those with Pr, Nd or a noble gas.", "properties": {"work of separation": {"bar": "missed, with an error in a change of 1.18 J/m², against a bar of 0.45 and 1.44 for predicting no change", "least_change_taken_as_resolved": "1.45 J/m²"}, "contact potential": {"bar": "missed, with an error in a change of 0.41 eV, against a bar of 0.30 and 0.82 for predicting no change", "least_change_taken_as_resolved": "0.45 eV"}}}, "warnings": ["r²SCAN often makes a magnetic metal's moments too large, as it may CrSb's.", "Only one relative direction of the two magnets' spins was tried.", "Nothing tests how far the two crystals would react in time, or whether this interface could be grown. Other faces, endings or oxygen contents can give very different values."], "substrate": {"formula": "CrSb", "space_group": "P6_3/mmc", "lattice_lengths_A": [4.161, 4.161, 5.501], "face": "(10-10)", "cells_in_the_ending": 1, "outer_planes_before_relaxing": "Sb, Cr₂ at 1.2 Å, Sb at 2.4 Å", "on_the_relaxed_bare_face": "each element's outermost atom lies at a depth of 0.0 Å for Sb and 1.1 Å for Cr", "space_group_note": "The group is that without the spins. The cell was relaxed in a magnetic order of lower symmetry.", "bare_work_function_eV": 5.01}, "film": {"formula": "CoPt", "space_group": "P4/mmm", "lattice_lengths_A": [2.672, 2.672, 3.711], "face": "(001)", "cells_in_the_ending": 1, "outer_planes_before_relaxing": "Pt, Co at 1.9 Å", "on_the_relaxed_bare_face": "each element's outermost atom lies at a depth of 0.0 Å for Pt and 1.7 Å for Co", "note": "The lattice lengths are the unstrained crystal's, and the bare levels the strained film's.", "bare_work_function_eV": 5.29}, "fit": "6 cells of CoPt(001) on 2 of CrSb(10-10), with [100] along [0001], in 45.8 Å² and 80 atoms; the film is strained by +3.8% and +2.9% in the plane and −3.7% along its normal", "values": {"work_of_separation_J_per_m2": 2.83, "shortest_distance_across_A": 2.58, "contact_potential_eV": 0.28}, "standard_errors": {}, "definitions": {"work_of_separation_J_per_m2": "The energy to part the interface into two relaxed slabs, with the film still strained.", "shortest_distance_across_A": "The shortest distance between an atom of the substrate and one of the film.", "contact_potential_eV": "The film's work function less the substrate's, on the bare faces that join."}, "search": ["the learned potential PET-MAD, with D3's dispersion, relaxed 32 placings of 2 pairs of endings, and has a work of separation of 2.81 J/m² for this one", "CrSb ends, before relaxing and in one cell of its face, in Sb, Cr₂ at 1.2 Å, Sb at 2.4 Å", "CoPt ends, before relaxing and in one cell of its face, in Pt, Co at 1.9 Å", "the potential has no spin, and was given V in place of Cr and Ni in place of Co", "in the search, magnetic CrSb kept its bulk's structure throughout", "in the search, ferromagnetic CoPt kept its bulk's structure throughout"], "other_endings": ["in the same DFT with CoPt ending in Co, Pt at 1.9 Å, which ranks 0.22 J/m² behind: contact potential −0.63 eV and work of separation 2.69 J/m², with a bare work function of 4.38 eV for CoPt and Co–Sb nearest across (its joined cell's furthest atom, of Co, moved 0.33 Å)"], "bonding": "shortest distance across 2.58 Å (Pt–Sb, the film's atom first); contacts within 1.17 times their covalent radii and 0.7 Å of both atoms' shortest: Pt–Sb 17.5 per nm² at 2.58–2.91 Å, Pt–Cr 13.1 per nm² at 2.76–3.06 Å", "magnetism": ["bulk CrSb is antiferromagnetic, with 3.4 µB on Cr, which came lowest from 6 collinear starts in VASP's r²SCAN before it was relaxed, by 107 meV for each magnetic atom; longer and non-collinear orders weren't tried, and the real crystal's may differ", "in our DFT code's spheres, which differ from VASP's, its magnetic atoms nearest the interface have 3.1 to 3.4 µB on Cr, against 3.4 µB on Cr at the bare face; inside the slab they have 3.2 µB on Cr", "CrSb's cells are counted as magnetic ones, and its slab's moments needn't cancel", "with spins started as in the bulk, the joined cell has 58.8 µB, and its parts 60.5"], "moments_of_the_structures_atoms_bohr_magnetons": [0.0, 3.42, -3.42, -0.0, 0.0, 3.21, -3.21, 0.0, 0.0, 3.18, -3.19, -0.01, 0.0, 3.08, -3.12, -0.0, 0.0, 3.42, -3.42, -0.0, 0.0, 3.21, -3.21, 0.0, 0.0, 3.18, -3.18, -0.01, 0.0, 3.38, -3.4, -0.01, 2.18, 0.36, 2.2, 0.38, 2.22, 0.39, 2.23, 0.24, 2.18, 0.36, 2.21, 0.38, 2.21, 0.43, 2.24, 0.22, 2.17, 0.34, 2.26, 0.4, 2.26, 0.4, 2.21, 0.23, 2.17, 0.36, 2.26, 0.38, 2.27, 0.41, 2.19, 0.26, 2.18, 0.36, 2.21, 0.38, 2.22, 0.42, 2.22, 0.2, 2.18, 0.34, 2.19, 0.4, 2.2, 0.42, 2.23, 0.25], "structure": {"cell_A": [[0.0, 5.501, 0.0], [-8.322, 0.0, 0.0], [0.0, 0.0, 40.96]], "symbols": "Sb Cr Cr Sb Sb Cr Cr Sb Sb Cr Cr Sb Sb Cr Cr Sb Sb Cr Cr Sb Sb Cr Cr Sb Sb Cr Cr Sb Sb Cr Cr Sb Co Pt Co Pt Co Pt Co Pt Co Pt Co Pt Co Pt Co Pt Co Pt Co Pt Co Pt Co Pt Co Pt Co Pt Co Pt Co Pt Co Pt Co Pt Co Pt Co Pt Co Pt Co Pt Co Pt Co Pt", "substrate_atoms": 32, "positions_from_the_learned_potential_A": [[-4.16, 1.38, 6.65], [-2.08, 0.0, 7.85], [-2.08, 2.75, 7.85], [-0.0, 4.13, 9.05], [-2.08, 1.38, 10.26], [-0.0, 0.0, 11.46], [-0.0, 2.75, 11.46], [-2.08, 4.13, 12.66], [-4.16, 1.38, 13.86], [-2.08, 0.0, 15.06], [-2.08, 2.75, 15.06], [-0.0, 4.13, 16.26], [-2.08, 1.38, 17.46], [-4.16, 0.0, 18.66], [-4.16, 2.75, 18.66], [-2.08, 4.13, 19.86], [-8.32, 1.38, 6.65], [-6.24, 0.0, 7.85], [-6.24, 2.75, 7.85], [-4.16, 4.13, 9.05], [-6.24, 1.38, 10.26], [-4.16, 0.0, 11.46], [-4.16, 2.75, 11.46], [-6.24, 4.13, 12.66], [-8.32, 1.38, 13.86], [-6.24, 0.0, 15.06], [-6.24, 2.75, 15.06], [-4.16, 4.13, 16.26], [-6.24, 1.38, 17.46], [0.0, 0.0, 18.66], [0.0, 2.75, 18.66], [-6.24, 4.13, 19.86], [-8.32, 4.13, 34.31], [-6.93, 0.0, 32.52], [-8.32, 4.13, 30.73], [-6.93, 0.0, 28.95], [-8.32, 4.13, 27.16], [-6.93, 0.0, 25.37], [-8.32, 4.13, 23.59], [-6.93, 0.0, 21.8], [-5.55, 4.13, 34.31], [-4.16, 0.0, 32.52], [-5.55, 4.13, 30.73], [-4.16, 0.0, 28.95], [-5.55, 4.13, 27.16], [-4.16, 0.0, 25.37], [-5.55, 4.13, 23.59], [-4.16, 0.0, 21.8], [-2.77, 4.13, 34.31], [-1.39, 0.0, 32.52], [-2.77, 4.13, 30.73], [-1.39, 0.0, 28.95], [-2.77, 4.13, 27.16], [-1.39, 0.0, 25.37], [-2.77, 4.13, 23.59], [-1.39, 0.0, 21.8], [-8.32, 1.38, 34.31], [-6.93, 2.75, 32.52], [-8.32, 1.38, 30.73], [-6.93, 2.75, 28.95], [-8.32, 1.38, 27.16], [-6.93, 2.75, 25.37], [-8.32, 1.38, 23.59], [-6.93, 2.75, 21.8], [-5.55, 1.38, 34.31], [-4.16, 2.75, 32.52], [-5.55, 1.38, 30.73], [-4.16, 2.75, 28.95], [-5.55, 1.38, 27.16], [-4.16, 2.75, 25.37], [-5.55, 1.38, 23.59], [-4.16, 2.75, 21.8], [-2.77, 1.38, 34.31], [-1.39, 2.75, 32.52], [-2.77, 1.38, 30.73], [-1.39, 2.75, 28.95], [-2.77, 1.38, 27.16], [-1.39, 2.75, 25.37], [-2.77, 1.38, 23.59], [-1.39, 2.75, 21.8]], "relaxed_positions_A": [[-4.16, 1.38, 6.65], [-2.08, 0.0, 7.85], [-2.08, 2.75, 7.85], [0.0, 4.13, 9.05], [-2.08, 1.38, 10.26], [0.0, 0.0, 11.46], [0.0, 2.75, 11.46], [-2.08, 4.13, 12.66], [-4.16, 1.38, 13.86], [-2.06, -0.0, 15.04], [-2.06, 2.75, 15.05], [-0.0, 4.13, 16.34], [-2.01, 1.37, 17.44], [-4.17, 0.08, 18.49], [-4.17, 2.66, 18.46], [-2.25, 4.11, 19.58], [-8.32, 1.38, 6.65], [-6.24, 0.0, 7.85], [-6.24, 2.75, 7.85], [-4.16, 4.13, 9.05], [-6.24, 1.38, 10.26], [-4.16, 0.0, 11.46], [-4.16, 2.75, 11.46], [-6.24, 4.13, 12.66], [-8.32, 1.38, 13.86], [-6.27, -0.0, 15.04], [-6.26, 2.75, 15.05], [-4.16, 4.14, 16.17], [-6.32, 1.37, 17.44], [-0.0, 0.04, 18.87], [0.0, 2.7, 18.85], [-6.08, 4.12, 19.59], [-8.3, 4.09, 33.88], [-6.92, -0.04, 32.09], [-8.3, 4.09, 30.3], [-6.92, -0.04, 28.52], [-8.3, 4.09, 26.73], [-6.88, -0.05, 24.93], [-8.32, 4.06, 23.21], [-6.94, 0.01, 21.59], [-5.53, 4.09, 33.88], [-4.14, -0.04, 32.09], [-5.53, 4.09, 30.3], [-4.14, -0.04, 28.52], [-5.53, 4.09, 26.73], [-4.14, -0.03, 24.96], [-5.41, 4.06, 23.14], [-4.14, -0.02, 21.27], [-2.76, 4.09, 33.88], [-1.37, -0.04, 32.09], [-2.76, 4.09, 30.3], [-1.37, -0.04, 28.52], [-2.76, 4.09, 26.73], [-1.4, -0.05, 24.95], [-2.85, 4.06, 23.14], [-1.33, -0.0, 21.55], [-8.3, 1.34, 33.88], [-6.92, 2.71, 32.09], [-8.3, 1.34, 30.3], [-6.92, 2.71, 28.52], [-8.3, 1.34, 26.73], [-6.88, 2.72, 24.95], [-8.33, 1.34, 23.3], [-6.95, 2.66, 21.55], [-5.53, 1.34, 33.88], [-4.14, 2.71, 32.09], [-5.53, 1.34, 30.3], [-4.14, 2.71, 28.52], [-5.53, 1.34, 26.73], [-4.14, 2.72, 24.99], [-5.36, 1.38, 23.13], [-4.14, 2.69, 21.22], [-2.76, 1.34, 33.88], [-1.37, 2.71, 32.09], [-2.76, 1.34, 30.3], [-1.37, 2.71, 28.52], [-2.76, 1.34, 26.73], [-1.4, 2.71, 24.97], [-2.88, 1.36, 23.12], [-1.33, 2.65, 21.51]], "largest_force_eV_per_A": 0.065}, "run_times": ["structure search with the learned potential PET-MAD and D3 (80 atoms): 76 s on 16 vCPUs (AMD EPYC).", "r²SCAN+rVV10 relaxation of a slab in our DFT code, 6 runs (32 to 80 atoms): 44 to 4,023 s each on 16 vCPUs (AMD EPYC, Intel Xeon).", "r²SCAN+rVV10 single point of a slab in our DFT code, 5 runs (32 to 80 atoms): 47 to 3,398 s each on 16 vCPUs (AMD EPYC, Intel Xeon)."]}